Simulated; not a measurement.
{"formula": "La4AuO7", "space_group": "C2/m", "property": "Bader charges", "method": {"name": "r²SCAN, with Bader's analysis of the density", "program": "our DFT code", "known_error": "In our tests on over 100 crystals, our DFT code's and VASP's mean charges of an element differed by 0.01 e in the median, and by about 0.3 e at most, in perchlorates, where our DFT code's match a calculation with all the electrons."}, "notes": ["Sites are numbered by element in the order of the structure's list, and are given only where an element's atoms differ by 0.05 e or more.", "A Bader charge is not an oxidation state: in a salt it's usually smaller, and in an alloy it also counts how the atoms share the space.", "Our own script averages the atoms' charges, and gives any maximum of the density on a bond between two like atoms of a non-metal or metalloid to those atoms.", "Electrons between the atoms, as in an electride, count as an atom's unless the density has a maximum there.", "The values leave out spin–orbit coupling."], "values": {"mean_charges_e": {"La": 2.11, "Au": 0.67, "O": -1.3}, "charges_of_unlike_sites_e": {"La1": 2.08, "La2": 2.14, "O1": -1.14, "O2": -1.24, "O3": -1.36, "O4": -1.37}, "mean_basin_volumes_Å3": {"La": 18.6, "Au": 19.7, "O": 13.8}}, "structure": {"cell": {"a": 13.228, "b": 4.251, "c": 9.275, "beta": 133.02}, "sites": [["La", "4i", 0.2493, 0, 0.8391], ["La", "4i", 0.4149, 0, 0.6107], ["Au", "2a", 0, 0, 0], ["O", "2b", 0, 0.5, 0], ["O", "4i", 0.0899, 0, 0.8854], ["O", "4i", 0.1994, 0, 0.5481], ["O", "4i", 0.3642, 0, 0.3037]], "relaxed_in": "r²SCAN", "starting_structure": "a calculated one from the Alexandria database"}, "ground_state": {"method": "r²SCAN", "program": "our DFT code", "energy_above_hull_meV_per_atom": 56, "magnetic_order": "none"}, "run_times": {"this_property": ["Our DFT code, r²SCAN single point with Bader charges (12 atoms, 540 k-points): 18 s on 16 vCPUs (AMD EPYC)."]}}